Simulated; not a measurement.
{"formula": "Y3Mg7", "space_group": "C2/m", "property": "electric field gradients and quadrupole couplings", "method": {"name": "r²SCAN", "program": "dft", "known_error": "In our tests on 74 crystals, 83 quadrupole couplings of various elements lay typically 10% from the measured ones, and within 25% four times in five, though small ones can be far off."}, "notes": ["The gradients are for atoms at rest. Vzz is the tensor's principal value of largest size. A coupling is the size of eQVzz/h, for the isotope's tabulated quadrupole moment Q (Stone, IAEA, INDC(NDS)-0833, 2021). A site's number counts its element's sites in the structure's order."], "caution": "Some of these results are doubtful; see the notes after them.", "structure": {"cell": {"a": 16.303, "b": 5.12, "c": 6.487, "beta": 109.04}, "sites": [["Y", "2a", 0, 0, 0], ["Y", "4i", 0.2056, 0, 0.7897], ["Mg", "2c", 0, 0, 0.5], ["Mg", "4i", 0.1989, 0, 0.2977], ["Mg", "4i", 0.3936, 0, 0.6162], ["Mg", "4i", 0.4064, 0, 0.1324]], "relaxed_in": "r²SCAN", "starting_structure": "a calculated one from the Alexandria database"}, "values": {"sites": {"Y1": {"Vzz_1e21_V_per_m2": -5.05, "asymmetry": 0.2}, "Y2": {"Vzz_1e21_V_per_m2": 1.72, "asymmetry": 0.41}, "Mg1": {"Vzz_1e21_V_per_m2": -0.81, "asymmetry": 0.61, "Vzz_axis": "at 36° to its shortest bond (to Y)", "isotope": "25Mg", "quadrupole_coupling_size_MHz": 3.9, "highest_NQR_line_MHz": 1.1}, "Mg2": {"Vzz_1e21_V_per_m2": -0.36, "asymmetry": 0.7, "Vzz_axis": "towards a neighbouring Y", "isotope": "25Mg", "quadrupole_coupling_size_MHz": 1.72, "highest_NQR_line_MHz": 0.479}, "Mg3": {"Vzz_1e21_V_per_m2": 0.95, "asymmetry": 0.16, "Vzz_axis": "at 59° to its shortest bond (to Mg)", "isotope": "25Mg", "quadrupole_coupling_size_MHz": 4.56, "highest_NQR_line_MHz": 1.36}, "Mg4": {"Vzz_1e21_V_per_m2": 0.69, "asymmetry": 0.11, "Vzz_axis": "towards a neighbouring Mg", "isotope": "25Mg", "quadrupole_coupling_size_MHz": 3.32, "highest_NQR_line_MHz": 0.993}}}, "ground_state": {"method": "r²SCAN", "program": "dft", "energy_above_hull_meV_per_atom": 30, "magnetic_order": "none"}, "notes_on_the_results": {"notes": ["At Y1 and Y2, a coarser mesh of k-points may change the gradient by up to a quarter, or by 0.04 × 10²¹ V/m² where it is small."]}, "run_times": {"this_property": ["r²SCAN single point with electric field gradients, 2 runs (10 atoms): 13 s (800 k-points) and 26 s (1,600 k-points) on 16 vCPUs (AMD EPYC)."]}}